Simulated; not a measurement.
{"formula": "RbCrO3Cl", "space_group": "P2_1/c", "property": "band gap under pressure", "method": {"name": "r²SCAN, from cells of slightly less and more volume with the shape and atoms relaxed, at 0 K", "program": "dft", "known_error": "In our tests of r²SCAN on nine mostly stiff crystals without moments, the gap's dE/d ln V was on average 1.0 eV from the measured one and its dE/dP 7 meV per GPa, though a soft crystal's error per GPa can be many times that."}, "notes": ["The remaining notes are on the crystal's structure and ground state.", "In a chromate or an alkali metal's vanadate, the gap in r²SCAN can be too wide, as four were by 15 to 23% in our tests."], "caution": "Some of these results are doubtful; see the notes after them.", "values": {"gap_slope_with_pressure_meV_per_GPa": -34.4, "gap_slope_with_log_volume_eV": 0.52, "least_direct_gap_slope_with_log_volume_eV": 0.56, "hydrostatic_bulk_modulus_GPa": 15.0}, "structure": {"cell": {"a": 8.038, "b": 7.583, "c": 8.023, "beta": 90.9}, "sites": [["Rb", "4e", 0.1833, 0.1446, 0.1353], ["Cr", "4e", 0.2223, 0.6275, 0.1299], ["Cl", "4e", 0.4521, 0.7213, 0.6411], ["O", "4e", 0.0718, 0.7341, 0.6178], ["O", "4e", 0.2072, 0.5113, 0.2953], ["O", "4e", 0.2233, 0.5011, 0.9707]], "relaxed_in": "r²SCAN", "starting_structure": "a measured one from the Crystallography Open Database"}, "ground_state": {"method": "r²SCAN", "program": "dft", "energy_above_hull_meV_per_atom": 5, "band_gap_eV": 3.13, "magnetic_order": "none"}, "notes_on_the_results": {"notes": ["With 2% less and more volume (steps of 0.02 in ln V), and the shape and atoms relaxed, the pressure changes by +0.33 and −0.27 GPa, which is a bulk modulus of 15.0 GPa. Each 1% of volume changes a by 0.48%, b by 0.20% and c by 0.32%, and the angles too.", "The r²SCAN gap changes by −11 meV when squeezed and by +10 meV when stretched, so dE/d ln V is 0.52 eV and dE/dP is −34.4 meV per GPa.", "The least direct gap changes by −12 meV when squeezed and by +11 meV when stretched, so its dE/d ln V is 0.56 eV and its dE/dP is −36.9 meV per GPa.", "A slope of under 1 eV in the volume is within the method's error, so even its sign is unsure."]}, "run_times": {"this_property": ["r²SCAN relaxation in a fixed cell, 7 runs (24 atoms, 90 k-points): from 18 s (4 steps) to 54 s (5 steps) on 16 vCPUs, summing to 3.6 min.", "r²SCAN single point with band energies, 3 runs (24 atoms, 3×3×3 k-mesh): from 7 s (bands at 47 k-points) to 8 s (bands at 46 k-points) on 16 vCPUs (AMD EPYC), summing to 23 s.", "Together these used 65 vCPU-minutes."]}}